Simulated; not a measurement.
{"formula": "CoV2O6·2H2O", "space_group": "Pnma", "property": "band gap", "method": {"name": "HSE06, without phonons or spin–orbit coupling", "program": "dft", "known_error": "In our tests on 44 magnetic insulators of 3d metals, HSE06 missed the measured gap, mostly an edge of absorption, by 0.7 eV on average, and was usually too wide."}, "notes": ["Excitations within a partly filled d shell can absorb light far below this gap.", "The remaining notes are on the crystal's structure and ground state.", "r²SCAN+U can choose the wrong magnetic order, or give one to a crystal that really has none."], "caution": "The crystal's structure or ground state is in some doubt; see the notes after the results.", "structure": {"cell": {"a": 5.59, "b": 10.695, "c": 11.789}, "sites": [["Co", "4c", 0.0174, 0.25, 0.0394], ["V", "8d", 0.1917, 0.5301, 0.1736], ["O", "4c", 0.1922, 0.25, 0.3739], ["O", "4c", 0.3456, 0.25, 0.9476], ["O", "8d", 0.0048, 0.0703, 0.7113], ["O", "8d", 0.1198, 0.6131, 0.0624], ["O", "8d", 0.1662, 0.1204, 0.1447], ["H", "4c", 0.0429, 0.25, 0.4157], ["H", "4c", 0.161, 0.25, 0.2933], ["H", "8d", 0.1138, 0.678, 0.4006]], "relaxed_in": "r²SCAN+U (U = 2.3 eV on Co and 1 eV on V)", "starting_structure": "a measured one from the Crystallography Open Database"}, "values": {"band_gap_eV": 3.24, "gap_type": "direct", "valence_top_at": "Γ", "conduction_bottom_at": "Γ", "least_direct_gap_eV": 3.24, "sizes_of_the_largest_moments_within_atomic_spheres_μB": {"Co": 2.63}}, "ground_state": {"method": "r²SCAN+U", "program": "dft", "energy_above_hull_meV_per_atom": 0, "band_gap_eV": 2.42, "magnetic_order": "antiferromagnetic", "kind_of_order_is_decided_in_this_method": false}, "notes_on_the_results": {"notes": ["The remaining notes are on the crystal's structure and ground state.", "The magnetic order is undecided, since the lowest states are too close to rank with confidence.", "The gap depends on the order: in r²SCAN+U and on the same k-points, another state, with a net moment of 1.5 μB per formula unit, has a gap that is 0.07 eV narrower."]}, "run_times": {"this_property": ["HSE06 single point with band energies (60 atoms, 12 k-points, bands at 5 k-points, spin-polarised): 4.5 min on 32 vCPUs (AMD EPYC)."]}}